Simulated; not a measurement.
{"formula": "KAgFe2Cl8", "space_group": "P-3m1", "property": "electric field gradients and quadrupole couplings", "method": {"name": "r²SCAN+U+rVV10 (U = 2.5 eV on Fe)", "program": "dft", "known_error": "In our tests on 74 crystals, none a known magnet or with a U, 83 quadrupole couplings lay typically 10% from the measured ones, but small ones can be far off, and in four salts with nearly degenerate d orbitals Fe's Mössbauer splittings were mostly 1.6 to 3 times too large."}, "notes": ["The gradients are for atoms at rest. Vzz is the tensor's principal value of largest size. A coupling is the size of eQVzz/h, for the isotope's tabulated quadrupole moment Q (Stone, IAEA, INDC(NDS)-0833, 2021). A site's number counts its element's sites in the structure's order.", "The gradients are those of the magnetic state, whose order, uneven filling of the orbitals or slight distortion can give a site a gradient or an asymmetry that the structure's symmetry forbids. Where it makes a site's atoms differ, the largest is given. An NQR line leaves out the hyperfine field of that order, which would split it.", "The remaining notes are on the crystal's structure and ground state.", "In our tests on five chlorides and bromides, the gap in r²SCAN with a U was up to 1.5 eV too narrow.", "r²SCAN+U+rVV10 can choose the wrong magnetic order, or give one to a crystal that really has none."], "values": {"sites": {"K": {"Vzz_1e21_V_per_m2": -1.5, "asymmetry": 0.0, "isotope": "39K", "quadrupole_coupling_size_MHz": 2.19, "highest_NQR_line_MHz": 1.09}, "Ag": {"Vzz_1e21_V_per_m2": 0.43, "asymmetry": 0.64}, "Fe": {"Vzz_1e21_V_per_m2": -1.86, "asymmetry": 0.01}, "Cl1": {"Vzz_1e21_V_per_m2": 9.47, "asymmetry": 0.0, "Vzz_axis": "along c (towards a neighbouring Fe)", "isotope": "35Cl", "quadrupole_coupling_size_MHz": 18.7, "highest_NQR_line_MHz": 9.36}, "Cl2": {"Vzz_1e21_V_per_m2": 13.0, "asymmetry": 0.2, "Vzz_axis": "towards a neighbouring Fe", "isotope": "35Cl", "quadrupole_coupling_size_MHz": 25.8, "highest_NQR_line_MHz": 13.0}}}, "structure": {"cell": {"a": 7.172, "c": 8.289}, "sites": [["K", "1a", 0, 0, 0], ["Ag", "1b", 0, 0, 0.5], ["Fe", "2d", "1/3", "2/3", 0.2005], ["Cl", "2d", "1/3", "2/3", 0.9375], ["Cl", "6i", 0.1654, 0.8346, 0.2913]], "relaxed_in": "r²SCAN+U+rVV10 (U = 2.5 eV on Fe)", "starting_structure": "a calculated one from the Alexandria database"}, "ground_state": {"method": "r²SCAN+U+rVV10", "program": "dft", "energy_above_hull_meV_per_atom": 62, "magnetic_order": "antiferromagnetic"}, "notes_on_the_results": {"notes": ["By Löwdin's projections, Cl1's p orbital along the axis of Vzz holds 1.73 electrons, and the two across it 1.90 each on average; Cl2's p orbital along the axis of Vzz holds 1.74 electrons, and the two across it 1.93 each on average. These counts move charge from anions to cations, so they compare only between sites with like neighbours, and to about 0.03 electron. In our tests an imbalance of under 0.2 electron followed the gradient poorly."]}, "run_times": {"this_property": ["r²SCAN+U+rVV10 single point with electric field gradients (24 atoms, 72 k-points, spin-polarised): 1.7 min on 16 vCPUs (Intel Xeon).", "r²SCAN+U+rVV10 single point (24 atoms, 72 k-points, spin-polarised): 70 s on 16 vCPUs (Intel Xeon).", "Together these used 46 vCPU-minutes."]}}